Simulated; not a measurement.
{"formula": "CoRu4Ir", "space_group": "Amm2", "property": "magnetic moments under pressure", "method": {"name": "r²SCAN, from cells of slightly less and more volume with the shape and atoms relaxed, at 0 K", "program": "dft", "known_error": "In our tests of r²SCAN on three strongly magnetic metals, the net moment's fall with pressure was within 12% of the measured one in two of them, but three times too small in YFe₂, and in 29 crystals whose d ln m/d ln V was 1 or more, another meta-GGA found no magnetic order in half, and typically differed by a factor of two in the rest."}, "notes": ["The values leave out spin–orbit coupling.", "The remaining notes are on the crystal's structure and ground state.", "r²SCAN puts the magnetic metals Cr, Fe and Co too low in energy beside many of their compounds, so one that has been made can seem unstable, most of all where that element is among its competing phases.", "r²SCAN can give a metal moments that are too large, or that the real one lacks, and can choose the wrong order."], "structure": {"cell": {"a": 4.233, "b": 2.699, "c": 13.893}, "sites": [["Co", "2a", 0, 0, 0], ["Ru", "2a", 0, 0, 0.3354], ["Ru", "2a", 0, 0, 0.6641], ["Ru", "2b", 0.5, 0, 0.1074], ["Ru", "2b", 0.5, 0, 0.4485], ["Ir", "2b", 0.5, 0, 0.7786]], "relaxed_in": "r²SCAN", "starting_structure": "a calculated one from the Alexandria database"}, "values": {"log_moment_slope_with_log_volume": 2.47, "hydrostatic_bulk_modulus_GPa": 314}, "ground_state": {"method": "r²SCAN", "program": "dft", "energy_above_hull_meV_per_atom": 87, "magnetic_order": "antiferromagnetic"}, "notes_on_the_results": {"notes": ["With 2% less and more volume (steps of 0.02 in ln V), and the shape and atoms relaxed, in the same magnetic order, the pressure changes by +6.59 and −5.98 GPa, which is a bulk modulus of 314 GPa. Each 1% of volume changes a by 0.31%, b by 0.34% and c by 0.35%.", "The integral of the spin density's size, which is 0.41 μB per atom, changes by −5.04% when squeezed and by +4.85% when stretched, so d ln m/d ln V is 2.47."]}, "run_times": {"this_property": ["r²SCAN relaxation in a fixed cell, 6 runs (12 atoms, 540 k-points, spin-polarised): from 62 s (1 step) to 1.9 min (3 steps) on 16 vCPUs (Intel Xeon), summing to 9.3 min."]}}